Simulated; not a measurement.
{"title": "Electromigration: the electrons' wind on Y as it jumps into a vacancy of Al3Y", "method": "Plane-wave PAW DFT, at 570 eV with a Fermi–Dirac smearing of 0.1 eV and no spin–orbit coupling, in a cell of 96 sites at the cold lattice. r²SCAN relaxed this named jump's ends, from shaken starts, and its path, by a nudged elastic band of five images that also tried three routes to the side, and searched its start and top for lower electronic states. Other routes through the crystal weren't searched here. On a spline through that band, and with no further relaxation, 19 images (half of them by symmetry) gave self-consistent Hamiltonians on 4×4×4 k-points, which the program projected on s, p and d orbitals on 2×2×2. The highest energy is that of a parabola through the top three. The wind is from our own script, and not from that program. It sets each Hamiltonian into the infinite crystal, solves for the scattered waves at the Fermi level (broadened by 0.06 eV) to all orders, fills them as a current would with one relaxation time for all, and sums their work on the atom and its yielding neighbours. Between images it interpolates the Hamiltonians by a cubic, and takes more points of that wherever the force peaks. PBEsol, RPBE and LAK take the same path, scaled to each one's own volume of the crystal, and start from the same spin state. This is a jump in the bulk, whereas atoms in a thin line mostly move along its boundaries and faces. LAK's energies aren't given.", "our tests": "From cells of 64 sites to ones of 108 or 125, r²SCAN's K changed by 1 to 11% for the own atoms of Al, Cu and Mo, by 9 µΩ·cm (over half of a value near zero) for Rh's, and by 40% for Ni in NiAl. From about 100 sites to twice as many, it changed by 7% for that jump and by 4% for one of Al in CuAl2. Twice as many images changed it by 2% or less for Mn in Cu and Nb in Al3Nb, by 3 and 12 µΩ·cm (17% and nearly all, of values near zero) for Ir in IrAl and Rh in RhSi, and by 6 to 48% for Co in Cu, Rh, Ir, W and Co2Si, whose electronic state seems to switch on the way. A band of 11 images changed it by at most 5% in five crooked jumps, and twice the broadening raised Mo's by 11%. On unrelaxed jumps in PBEsol, a rough second route through the program's own linear response gave the force at the top within about 15% in Cu and Al and 35% in Mo. The single relaxation time is untested, and matters most where electrons and holes nearly cancel.", "lab check": "This method missed its lab check. Against 14 firmly measured effective charges times resistivities, nearly all in noble or simple metals, the main method had the wrong sign in 1 (sodium, whose cold cell distorted), and erred by a factor of 1.7 on average, with a wrong sign counted as tenfold. Against 14 less certain ones it had the wrong sign in 4, and the factor was 3.3. In transition metals its sign was wrong in 3 of 4. Most measurements include the direct force, and laboratories differ severalfold. We found none for Ru, Mo, Rh, Ir, W or a compound.", "host": {"formula": "Al3Y", "structure": "D019", "space group": "P6_3/mmc (194)", "a, b and c in r²SCAN, Å": [6.298, 6.298, 4.569]}, "jump": {"sites": "from the Y site to another", "length, Å": 4.29, "in units of a, b and c": [0.33, 0.67, 0.5], "its path, in r²SCAN": "With its copies this jump leads through the whole crystal."}, "result": {"about": "K is the current's work over the whole jump, divided by the jump's length, the charge e and the current density. It's negative where the atom is pushed along the electrons' flow, towards the anode, and K over the metal's resistivity is the wind's part of this jump's effective charge Z*. The field's direct force isn't in it. An element's measured Z* combines all the jumps that carry it through the crystal, and a solute's also has the flow of vacancies around it.", "the wind's coefficient K, in µΩ·cm, for a current along the jump": {"r²SCAN": -259, "PBEsol": -285, "RPBE": -274, "LAK": -256}, "K with the Fermi level 0.05 eV lower and higher, in r²SCAN": [-267, -251], "direction": "As calculated, with the current along the jump, the wind pushes it along the electrons' flow in each method, and their range is 11% of their mean. K's real sign may be the opposite, since this method often had the wrong sign against the few, uncertain measurements in transition metals. This record's doubts may reach the sign too.", "K for other currents, over the jump's length in their direction, in r²SCAN": {"along c": -252, "across c": -262}, "the size of its mean force at 10 MA/cm², in r²SCAN, eV/µm": 0.26, "the highest energy over the start, with no current, eV": {"r²SCAN": 4.59, "PBEsol": 4.43, "RPBE": 4.15}, "rates": {"about": "The common logarithm of (kT/h) exp(−E/kT), per second, for this jump once the vacancy is there, with the highest energy as E. The prefactor is assumed, so it may be a power of ten or two off. In our tests, larger cells changed such barriers by up to 7%, or by up to about 2.5 powers of ten at 105 °C.", "105 °C": {"r²SCAN": -48.3, "PBEsol": -46.1, "RPBE": -42.4}, "400 °C": {"r²SCAN": -21.2, "PBEsol": -20.0, "RPBE": -17.9}}}, "along the path, in r²SCAN": {"the atom's progress along the jump at each image, Å": [-0.04, 0.03, 0.14, 0.31, 0.55, 0.85, 1.17, 1.49, 1.82, 2.15, 2.48, 2.8, 3.13, 3.45, 3.74, 3.98, 4.15, 4.26, 4.34], "energy at each image, eV": [0.0, 0.08, 0.32, 0.74, 1.44, 2.36, 3.31, 4.05, 4.47, 4.59, 4.47, 4.05, 3.31, 2.36, 1.44, 0.74, 0.32, 0.08, 0.0], "K in each stretch between images, µΩ·cm (none where the atom advances under 0.08 Å, though the work there counts in the whole)": [null, 133, 86, 3, -169, -378, -523, -482, -309, -308, -483, -523, -379, -169, 4, 87, 130, 155], "its nearest atoms in r²SCAN, Å": {"at the start": ["1 Al at 3.03", "2 Al at 3.06", "2 Al at 3.07", "1 Al at 3.08", "2 Al at 3.11", "2 Al at 3.13", "2 Al at 3.18"], "at the top": ["4 Al at 2.72"]}, "the whole defect's resistivity, µΩ·cm per at.%": {"by our script, with Ziman's formula, along the jump": {"at the start": 38.5, "at the middle image": 70.8}, "at the start, as a mean over directions": {"by that formula": 36.9, "by the program's own solver, in r²SCAN": 29.3}}}, "doubts": ["Some of these results are doubtful; see the notes after them."], "series": ["The electrons' wind on the host atoms in conductors for wiring"], "structures, in r²SCAN": {"crystal": {"primitive vectors, Å": [[0.0, 0.0, 4.5685], [6.2984, 0.0, 0.0], [-3.1492, 5.4545, 0.0]], "atoms, Å": ["Y 0 3.6364 1.1421", "Y 3.1492 1.8182 3.4264", "Al 0 1.5817 3.4264", "Al 1.7794 4.6637 3.4264", "Al -1.7794 4.6637 3.4264", "Al 3.1492 3.8728 1.1421", "Al 1.3698 0.7909 1.1421", "Al 4.9286 0.7909 1.1421"], "supercell, in primitive vectors": [[0, 2, 0], [0, 0, 2], [3, 0, 0]]}, "the jump's two sites, Å": [[0.0, 3.6364, 1.1421], [0.0, 7.2727, 3.4264]], "the atom and its nearest at the start, from its first site": ["Y 0 -0.028 -0.038", "Al 0.001 -2.057 -2.294", "Al -1.786 1.046 -2.275", "Al 1.787 1.047 -2.275", "Al 1.643 1.112 2.285", "Al -1.644 1.11 2.285", "Al 0 -2.049 2.285", "Al 3.095 0.287 0.019", "Al -3.096 0.286 0.019", "Al -1.366 -2.84 0.007", "Al 1.366 -2.84 0.007", "Al -1.591 2.723 0.061", "Al 1.593 2.725 0.061", "Y 3.153 -1.809 -2.25", "Y -3.152 -1.81 -2.25", "Y 3.157 -1.807 2.285", "Y -3.157 -1.807 2.285", "Y 0 3.644 -2.393", "Y 0 0.021 -4.568", "Y 0 -0.028 4.608"], "the atom and its nearest at the top, from its first site": ["Y 0.001 1.818 1.142", "Al 2.132 0.87 2.543", "Al -2.131 2.767 -0.259", "Al 2.132 2.768 -0.259", "Al -2.132 0.869 2.542", "Al 3.09 3.382 2.227", "Al 3.092 0.257 0.056", "Al -3.09 0.254 0.058", "Al -3.092 3.379 2.228", "Al -1.623 2.679 4.478", "Al 1.623 0.958 -2.194", "Al 1.625 2.683 4.478", "Al -1.624 0.954 -2.194", "Al -0.002 5.502 0.063", "Al 0.002 -1.867 2.221", "Y 0.001 0.013 4.618", "Y -0.001 3.624 -2.334", "Al 1.365 6.345 2.285", "Al -1.365 -2.709 -0.001", "Al 1.366 -2.711 -0.001", "Al -1.366 6.347 2.285"]}, "notes_on_the_results": {"doubts": ["Even the cell's outer half moves by 0.07 Å (rms), so the strain fills the cell. "]}, "run_times": ["r²SCAN relaxation of the perfect crystal (8 atoms): 15 s on 8 vCPUs (AMD EPYC).", "r²SCAN relaxations and nudged elastic band in the DFT code (95 atoms): 1,388 s on 16 vCPUs (AMD EPYC).", "r²SCAN single points along a jump, with their models in local orbitals, in the DFT code (95 atoms): 1,754 s on 32 vCPUs (AMD EPYC).", "PBEsol stresses of the perfect crystal, for its volume, in the DFT code (8 atoms): 25 s on 8 vCPUs (AMD EPYC).", "PBEsol single points along a jump, with their models in local orbitals, in the DFT code (95 atoms): 2,266 s on 32 vCPUs (Intel Xeon).", "RPBE stresses of the perfect crystal, for its volume, in the DFT code (8 atoms): 26 s on 8 vCPUs (AMD EPYC).", "RPBE single points along a jump, with their models in local orbitals, in the DFT code (95 atoms): 2,272 s on 32 vCPUs (Intel Xeon).", "LAK stresses of the perfect crystal, for its volume, in the DFT code (8 atoms): 49 s on 8 vCPUs (Intel Xeon).", "LAK single points along a jump, with their models in local orbitals, in the DFT code (95 atoms): 2,631 s on 32 vCPUs (AMD EPYC 9755).", "r²SCAN residual resistivity in the DFT code (95 atoms): 118 s on 16 vCPUs (AMD EPYC)."]}